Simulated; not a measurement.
{"formula": "Ba2ZnGe2O7", "space_group": "P-42_1m", "property": "point defect", "of": {"defect": "Zn vacancy"}, "method": {"name": "r²SCAN supercell at one k-point, searched from several starting structures in PBEsol, corrected for its size, and set against HSE06's band edges", "program": "VASP 6.6.1, with our DFT code for the band edges and the permittivity, and pydefect 0.10.1 for the correction", "known_error": "This sort of defect wasn't checked systematically, but donors' levels deeper than 0.1 eV were 0.4 eV from measured ones on average, and anion vacancies' 0.6 eV; formation energies were 0.5 eV off for Schottky and Frenkel pairs, nearly all in halides, and a like calculation of neutral oxygen vacancies was 0.8 eV off."}, "notes": ["Charges from +4 to −2 were calculated, in a supercell of 48 atoms whose images lie 10.1 Å apart. There, at one mean-value k-point, away from Γ, VASP relaxed 35 defect structures with PBEsol, and then, with r²SCAN, the best at each charge that the defect held. A relaxation stops, often at its first step in the second functional, once it is predicted to gain under 4 meV more in the first or 8 meV in the second, and that gain is counted. One that runs out of steps may have up to 50 meV left. The size correction (after Kumagai and Oba) uses a static permittivity of 7.9 to 9.5 by axis.", "Only the nearest neighbours are listed, so longer bonds may be left out.", "The remaining notes are on the crystal's structure and ground state.", "The gap in r²SCAN is typically 20 to 30% too narrow, by our tests."], "caution": "Some of these results are doubtful; see the notes after them.", "structure": {"cell": {"a": 8.364, "c": 5.574}, "sites": [["Ba", "4e", 0.1652, 0.6652, 0.4924], ["Zn", "2a", 0, 0, 0], ["Ge", "4e", 0.3587, 0.8587, 0.0387], ["O", "2c", 0, 0.5, 0.8421], ["O", "4e", 0.3614, 0.8614, 0.7295], ["O", "8f", 0.0798, 0.183, 0.8134]], "relaxed_in": "r²SCAN", "starting_structure": "a calculated one from the Materials Project"}, "values": {"stable_charges": null, "transition_levels": null, "formation_energy_with_fermi_level_at_valence_band_top_eV": null, "formation_energy_with_fermi_level_in_mid_gap_eV": null}, "ground_state": {"method": "r²SCAN", "program": "our DFT code", "energy_above_hull_meV_per_atom": 0, "magnetic_order": "none"}, "notes_on_the_results": {"notes": ["The band edges are HSE06's, by our DFT code, 5.0 eV apart. Aligned by the mean electrostatic potential, HSE06's valence-band top lies 0.92 eV below r²SCAN's, and its conduction-band bottom 0.37 eV above r²SCAN's, whose gap is 3.75 eV with the supercell's settings. Unless it is said below, a deep level stays put while those edges move, so its depth changes by that edge's shift.", "The defect's levels aren't settled, since at a charge of +2 the whole cell rearranged. Started from the same rearrangement, the perfect supercell gains nothing that matters in PBEsol, so the rearrangement is the defect's own, and reaches too far for this cell.", "The study goes on without counting those runs of the defect, so none of the numbers below is settled. As the Fermi level rises through the gap, the defect's charge goes from +2 to 0, then −1, then −2. (+2/0) isn't settled: at a charge of +1, no state was found that holds its electron, but with a calculated band mass of 0.39 free-electron masses that would be bound too tightly for a hydrogen-like model. Whatever that state's energy, the charges +2 and 0 cross 1.11 eV above the valence-band top and 3.93 eV below the conduction-band bottom. The charge of 0 may not be stable at all, since the state at a charge of +1 may lie lower. (0/−1) isn't settled: it comes out 1.82 eV above the valence-band top and 3.22 eV below the conduction-band bottom, but would move towards the trapped hole's level by as much as that one is too deep. The crossing (0/−2) doesn't depend on that, and lies 2.00 eV above the valence-band top. (−1/−2) lies 2.19 eV above the valence-band top and 2.85 eV below the conduction-band bottom: its hole traps itself on a single O (one with 2 Ba and 1 Ge neighbours). That comes from the closed shell's own orbital, counted from the band edge, which avoids the self-interaction that spreads such a carrier. This level moves with that edge, so HSE06's shift is no part of its depth.", "At a charge of −2, its 4 nearest O (at first 1.97 Å away) move about 0.25 Å outwards. At a charge of 0, one O atom nearby moves 1.0 Å, and then has 1 O at 1.48 Å, while 2 other O atoms move 0.7 to 0.9 Å. At a charge of +2, one O atom nearby moves 1.0 Å, and then has 1 O at 1.49 Å, while 3 other O atoms move 0.9 to 1.0 Å, and 4 atoms have between them formed 2 O–O bonds of 1.49 Å. At a charge of −1 the defect has the trapped hole. 82% of its orbital is on one O. The O's bond to Ge, of 1.74 Å, lengthens by 0.08 Å, and its 2 bonds to Ba, of 2.63 to 2.67 Å, lengthen by between 0.17 and 0.27 Å. The O moves 0.20 Å relative to those neighbours.", "Formation energy, not settled: 3.41 eV with the Fermi level in mid-gap (2.22 eV at the valence-band top and −1.63 eV at the conduction-band bottom), under the conditions of growth that favour the defect most, with a chemical potential, counted from the element at 0 K, of −2.45 eV for Zn, in equilibrium with O₂ gas at 1000 K and 1 bar and solid BaGeO₃ from OQMD. Under the conditions that favour it least, it costs 2.32 eV more. Where the energy is below zero, the defect would form until it had moved the Fermi level.", "At a charge of −1 the defect can capture an electron from the conduction-band bottom, which frees 2.85 eV. Its luminescence isn't settled, since its levels aren't, so these numbers are only for information. The atoms then move, by 3.6 amu^½ Å in mass-weighted distance, and give 1.08 eV to phonons, so the emission peaks at 1.77 eV. Of that relaxation, 0.39 eV is the correction for the cell's size, mostly for the ions' polarisation beyond it. The motion and its forces are only those within the cell. By the forces that set off that motion, the phonons' mean energy is 57 meV, and so the Huang–Rhys factor is 19. That makes the band 0.58 eV wide at half its height in the cold, and 0.65 eV at 300 K. The two states' parabolas cross 0.72 eV up, which is the classical barrier to capture without light. Any error in HSE06's gap passes into these energies.", "At a charge of +2 and 0 at least one starting structure didn't settle, or rearranged the whole cell, and is left out. At a charge of 0 or above, the vacancy's holes can bond the anions around it in many ways. So further starting structures brought those anions together, or moved one towards the empty site. The most promising new structures, if any, were also relaxed in r²SCAN, and count where it finds them clearly lower. A still lower one isn't ruled out.", "These further numbers aren't settled. Another state at a charge of +2 isn't counted, since the whole cell rearranged. A state at a charge of +1 isn't counted, since this method can't put a further, loosely held hole on the same footing as the trapped first one. If they are counted, then by r²SCAN's own states, at +4, +3, +2, +1, 0, −1 and −2, without the trapped one, (+2/0) lies 1.46 eV above the valence-band top, and the metastable (+2/+1) lies 1.81 eV above the valence-band top."]}, "run_times": {"this_property": ["Our DFT code, r²SCAN single point (24 atoms, 24 k-points): 20 s on 4 vCPUs (AMD EPYC).", "Our DFT code, HSE06 single point (24 atoms, 16 k-points): 74 s on 16 vCPUs (AMD EPYC).", "Our DFT code, r²SCAN single point with band energies (24 atoms, 54 k-points, bands at 4 k-points): 30 s on 4 vCPUs (AMD EPYC).", "Our DFT code, r²SCAN DFPT Γ-point phonons, permittivity and Born charges with their ground state (24 atoms, 24 k-points, further k-points of its own for the field's response): 79 s on 16 vCPUs (AMD EPYC).", "pydefect, finite-size charge corrections, 38 runs: 2 to 4 s each on 4 vCPUs (AMD EPYC), summing to 1.8 min.", "Its runs, timed or not, include those on the perfect crystal, and any on an element, but not those behind its hull of competing phases."]}}